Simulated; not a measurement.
{"material": "amorphous As₁₉Se₆₇Te₁₄", "family": "selector and phase-change alloys", "design": {"base": "Se", "second": "Te", "second_percent": 14, "third": "As", "third_percent": 19, "fourth": null, "fourth_percent": 0}, "nominal_atomic_percent": {"As": 19.0, "Se": 67.0, "Te": 14.0}, "method": "One cell of this glass, which learned potentials quenched from the melt and DFT then relaxed. One cell's values scatter about the glass's. The melts were cooled under a load, which was chosen to bring six trial glasses near their measured densities. So fast a quench leaves more disorder than a real glass has, and the composition may really crystallise or unmix. The cells were relaxed in r²SCAN+rVV10 at one k-point, without spin, first by VASP and then more tightly by our DFT code, which moved this cell's atoms by up to 0.68 Å. The density, the neighbours, the spectrum and HSE06's levels are our DFT code's, of the cells as it left them. The moduli, the formation energy and any dielectric constant are VASP's, of the cells as VASP had left them. A cell counts as relaxed if no force is over 0.15 eV/Å. A learned potential proposes how the ions follow a strain or a field, and directions in which it slides are pinned. That can leave one cell's modulus a fifth too high. The moduli are Voigt's averages, an upper bound. Neighbours are counted within 0.4 Å of the sum of their covalent radii but not across four-membered rings, and their means are over the atoms. The mean bond length averages each kind of bond's median. The formation energy is from the elements' crystals and molecules, whose runs had their own cutoff and k-meshes, with no correction. The electrons' responses are plain r²SCAN's. The spectrum is our DFT code's, of independent electrons on a 2×2×2 mesh, with the empty bands raised by HSE06's shift. Tauc's line is fitted where α is 100,000 to 400,000 per cm. The index is at 1550 nm, from that spectrum alone. The index leaves out the defects' absorption, below the Tauc gap or under 0.25 eV in r²SCAN. From that cut up to the foot of the range of Tauc's fit, or to 0.2 eV above the cut if that is higher, ε₂ is capped by a curve of Tauc's form, (1 − cut/E)², which is scaled to meet the spectrum there, so that ε₂ falls to zero with no step. That shape is a choice. The cut, and the share of ε₂ that the cap keeps, are the whole glass's. A nearly gapless cell's index can be a fifth from the others'. In plain r²SCAN this cell's gap is 0.26 eV at Γ, but 0.02 eV on the spectrum's mesh, so a gap at Γ overstates its band gap.", "check_against_measurements": {"summary": "Against measurements on chalcogenide films and glasses, this method's mean error, and its root-mean-square error in a change, were: density 3% low and 4% (32 cases, and 1 with no value); Young's modulus 14% low and 20% (32 cases); index 7% high and 11% (18 cases); dielectric constant κ 4% high and 24% (8 cases, and 2 with no value); Tauc gap 22% low and 29% (27 cases). Over amorphous materials of all sorts, they were 1% high and 2% for 50 bond lengths, and 1% high and 13% for 53 coordination numbers. Between like materials the Tauc gap did no better than predicting no change. There were too few cases to judge dielectric constant κ. No formation energy or thermal conductivity was compared. The check didn't have the cap on the spectrum, or our DFT code's relaxation, spectra and levels, so the errors with those are untested.", "properties": {"density": {"bar": "met", "least_change_taken_as_resolved": "10%"}, "Young's modulus": {"bar": "missed, with an error in a change of 20%, against a bar of 13% and 44% for predicting no change", "least_change_taken_as_resolved": "22%"}, "refractive index": {"bar": "missed, with an error in a change of 11%, against a bar of 3.5% and 22% for predicting no change", "least_change_taken_as_resolved": "13%"}, "mean bond length": {"bar": "missed, with an error in a change of 2.7% among films, against a bar of 2% and 22% for predicting no change", "least_change_taken_as_resolved": "4%"}, "mean coordination number": {"bar": "missed, with an error in a change of 13% (15% among films), against a bar of 10% and 69% for predicting no change", "least_change_taken_as_resolved": "17%"}}, "failed": {"Tauc gap, between like materials": "an error in a change of 29%, against a bar of 9% and 24% for predicting no change"}}, "atoms_in_the_cell": {"As": 18, "Se": 65, "Te": 14}, "density_g_per_cm3": 4.629, "youngs_modulus_gpa": null, "mean_coordination": 2.268, "mean_bond_length_angstrom": 2.463, "formation_energy_ev_per_atom": 0.036, "refractive_index": 3.02, "tauc_gap_ev": 1.324, "bulk_modulus_gpa": null, "shear_modulus_gpa": null, "hse06_gap_between_levels_at_gamma_ev": 0.405, "failures": ["It gave no response to a field. As VASP had left it, its gap in r²SCAN is under 0.25 eV, which is too narrow for a finite field."], "structure_from_the_learned_potential": {"cubic_cell_side_angstrom": 14.291, "positions_angstrom": {"As": [[4.494, 12.236, 5.642], [3.241, 4.522, 11.757], [13.048, 13.078, 10.605], [4.775, 12.511, 0.864], [3.251, 1.216, 5.766], [9.221, 8.072, 9.105], [9.559, 14.079, 11.709], [10.199, 3.279, 5.239], [3.543, 1.491, 10.35], [7.112, 10.497, 4.73], [7.742, 6.185, 6.697], [8.537, 3.518, 1.082], [11.171, 6.153, 1.388], [2.381, 4.651, 4.915], [0.218, 6.765, 6.812], [13.197, 12.368, 14.198], [1.646, 11.755, 12.152], [12.262, 9.847, 1.84]], "Se": [[2.869, 3.888, 0.856], [11.165, 5.177, 6.382], [12.088, 1.802, 5.443], [7.885, 0.558, 10.137], [14.209, 0.174, 2.882], [7.351, 6.973, 3.217], [1.761, 7.339, 10.212], [10.217, 9.215, 3.006], [2.023, 0.177, 0.602], [1.03, 4.035, 9.249], [3.886, 13.917, 13.446], [1.458, 13.471, 10.546], [4.727, 3.595, 10.078], [9.94, 1.644, 1.672], [7.085, 1.545, 5.536], [6.808, 12.255, 6.361], [10.498, 1.909, 10.888], [0.179, 5.243, 12.951], [4.689, 4.189, 13.657], [13.408, 12.067, 7.933], [1.52, 9.155, 2.946], [12.814, 7.789, 0.66], [6.504, 2.613, 2.021], [8.403, 7.288, 13.96], [10.819, 14.233, 4.828], [9.453, 6.004, 12.302], [6.378, 3.39, 4.234], [11.442, 11.258, 6.904], [1.763, 7.035, 1.888], [9.01, 8.281, 6.734], [8.056, 10.16, 9.406], [11.141, 11.12, 0.104], [10.573, 12.451, 10.296], [4.465, 14.177, 4.187], [2.309, 2.431, 3.954], [1.655, 1.824, 8.823], [10.176, 13.213, 6.854], [10.467, 5.034, 8.637], [6.845, 12.489, 13.98], [3.385, 4.305, 7.004], [0.008, 4.904, 5.282], [13.214, 8.527, 5.804], [4.826, 10.597, 3.913], [4.036, 10.281, 0.129], [3.673, 6.874, 11.51], [10.898, 7.041, 3.605], [5.905, 7.038, 5.353], [1.492, 2.286, 14.057], [11.52, 8.822, 9.368], [6.625, 6.263, 8.792], [8.709, 2.505, 6.964], [7.066, 8.78, 12.771], [12.576, 4.437, 2.339], [3.5, 10.493, 11.266], [6.037, 13.295, 10.125], [7.813, 10.813, 1.013], [2.235, 7.839, 5.931], [4.938, 9.606, 7.876], [5.718, 8.002, 1.929], [12.387, 13.242, 2.04], [4.85, 0.38, 8.664], [8.064, 2.508, 13.228], [12.603, 14.2, 12.831], [1.361, 14.029, 6.366], [13.867, 10.678, 11.562]], "Te": [[12.046, 2.626, 0.641], [8.91, 10.408, 11.761], [0.752, 10.009, 7.129], [12.338, 1.247, 9.266], [0.908, 12.58, 4.353], [1.623, 10.638, 0.866], [4.183, 7.018, 7.674], [7.574, 4.423, 11.552], [8.346, 12.191, 3.115], [3.224, 11.207, 8.803], [0.028, 7.705, 12.093], [3.95, 6.295, 2.908], [12.283, 6.407, 9.957], [13.551, 3.589, 11.132]]}}, "structure_relaxed_by_dft": {"cubic_cell_side_angstrom": 14.368, "positions_angstrom": {"As": [[4.612, 12.484, 5.418], [3.246, 4.64, 11.846], [12.921, 12.903, 10.726], [4.696, 12.705, 0.802], [3.216, 1.36, 5.725], [8.949, 7.99, 9.336], [9.416, 14.036, 11.706], [10.591, 3.326, 5.425], [3.326, 1.583, 10.453], [7.648, 11.213, 4.811], [7.673, 6.289, 6.619], [8.748, 3.405, 0.965], [11.683, 5.748, 1.275], [2.234, 4.815, 4.941], [0.077, 6.957, 6.814], [13.274, 12.133, 0.064], [1.62, 11.718, 11.972], [12.313, 9.481, 2.166]], "Se": [[2.923, 3.807, 0.855], [11.108, 5.447, 6.478], [12.532, 2.043, 6.132], [7.74, 0.427, 10.135], [14.175, 0.113, 2.818], [7.259, 6.843, 3.154], [1.727, 7.369, 10.225], [10.087, 8.632, 2.752], [1.886, 0.154, 0.344], [0.885, 4.068, 9.242], [3.754, 13.945, 13.328], [1.246, 13.428, 10.398], [4.578, 3.61, 10.094], [10.107, 1.502, 1.567], [7.277, 1.709, 5.547], [6.765, 12.636, 6.56], [10.49, 1.761, 10.977], [0.047, 5.24, 12.996], [4.714, 4.261, 13.71], [13.409, 12.188, 8.054], [1.806, 9.24, 2.762], [13.215, 7.596, 0.946], [6.694, 2.694, 2.04], [9.031, 7.103, 14.179], [11.575, 0.182, 5.087], [9.548, 5.853, 12.225], [6.664, 3.595, 4.199], [11.437, 11.475, 6.98], [1.782, 7.003, 1.976], [8.854, 8.389, 6.971], [7.67, 9.985, 9.957], [11.397, 10.6, 0.238], [10.422, 12.369, 10.334], [4.55, 0.169, 4.13], [2.105, 2.583, 4.001], [1.475, 1.853, 8.83], [10.28, 13.501, 6.775], [10.5, 5.04, 8.742], [6.828, 13.411, 14.354], [3.198, 4.466, 7.06], [14.214, 5.082, 5.304], [13.101, 8.7, 5.816], [5.49, 11.024, 3.721], [4.431, 10.437, 14.278], [3.703, 6.978, 11.457], [10.787, 6.508, 3.398], [5.845, 7.278, 5.331], [1.478, 2.351, 14.026], [11.196, 8.87, 9.635], [6.461, 6.147, 8.661], [8.907, 2.61, 7.004], [7.385, 8.612, 13.514], [12.981, 4.036, 2.359], [3.495, 10.554, 10.97], [5.835, 13.364, 10.423], [8.408, 12.043, 1.092], [2.101, 8.017, 5.896], [5.003, 9.717, 7.573], [5.67, 7.934, 1.85], [12.418, 13.085, 2.127], [4.584, 0.245, 8.902], [8.054, 2.383, 13.255], [12.453, 13.86, 13.027], [1.411, 14.115, 6.282], [13.807, 10.627, 11.549]], "Te": [[12.337, 2.285, 0.618], [8.774, 10.38, 12.172], [0.611, 10.045, 7.225], [12.317, 1.026, 9.421], [1.054, 12.703, 4.246], [1.976, 10.514, 0.555], [4.111, 7.116, 7.612], [7.55, 4.384, 11.715], [8.742, 13.135, 3.348], [3.238, 11.246, 8.508], [0.032, 7.703, 12.127], [4.021, 6.244, 2.929], [12.257, 6.522, 9.99], [13.462, 3.685, 11.16]]}}, "structure_as_vasp_had_left_it": {"cubic_cell_side_angstrom": 14.381, "positions_angstrom": {"As": [[4.521, 12.592, 5.478], [3.286, 4.651, 11.866], [12.993, 12.943, 10.712], [4.706, 12.738, 0.847], [3.158, 1.435, 5.697], [8.996, 7.969, 9.33], [9.507, 14.039, 11.725], [10.529, 3.284, 5.358], [3.381, 1.591, 10.521], [7.449, 11.075, 5.052], [7.659, 6.256, 6.62], [8.747, 3.382, 0.951], [11.623, 5.803, 1.25], [2.214, 4.879, 4.954], [0.076, 7.017, 6.844], [13.352, 12.175, 0.008], [1.656, 11.755, 12.006], [12.329, 9.555, 2.116]], "Se": [[3.02, 3.841, 0.899], [11.07, 5.386, 6.435], [12.479, 2.034, 6.097], [7.807, 0.39, 10.161], [14.204, 0.15, 2.82], [7.237, 6.897, 3.154], [1.751, 7.367, 10.204], [10.112, 8.748, 2.811], [1.95, 0.197, 0.367], [0.979, 4.064, 9.227], [3.842, 14.02, 13.378], [1.287, 13.462, 10.42], [4.636, 3.607, 10.124], [10.082, 1.471, 1.589], [7.224, 1.669, 5.436], [6.687, 12.792, 6.588], [10.562, 1.757, 10.971], [0.082, 5.246, 12.986], [4.775, 4.314, 13.723], [13.422, 12.22, 8.049], [1.745, 9.293, 2.786], [13.167, 7.638, 0.884], [6.661, 2.688, 1.971], [8.89, 7.142, 14.205], [11.679, 0.115, 5.054], [9.558, 5.903, 12.291], [6.611, 3.584, 4.129], [11.482, 11.452, 6.974], [1.739, 7.065, 1.985], [8.936, 8.303, 6.953], [7.763, 10.016, 9.872], [11.431, 10.706, 0.192], [10.501, 12.369, 10.349], [4.432, 0.195, 4.094], [2.023, 2.66, 3.987], [1.558, 1.841, 8.862], [10.277, 13.449, 6.666], [10.47, 4.974, 8.702], [6.942, 13.22, 0.143], [3.237, 4.486, 7.042], [14.214, 5.12, 5.359], [13.137, 8.748, 5.801], [5.377, 11.094, 3.801], [4.397, 10.476, 14.33], [3.71, 6.997, 11.467], [10.775, 6.588, 3.378], [5.85, 7.316, 5.345], [1.54, 2.403, 14.1], [11.25, 8.817, 9.604], [6.463, 6.176, 8.678], [8.845, 2.54, 6.921], [7.296, 8.638, 13.398], [12.913, 4.097, 2.368], [3.513, 10.575, 11.002], [5.901, 13.368, 10.531], [8.09, 11.499, 1.279], [2.112, 8.045, 5.898], [5.022, 9.748, 7.617], [5.646, 8.036, 1.891], [12.482, 13.106, 2.08], [4.63, 0.206, 9.001], [8.108, 2.37, 13.229], [12.541, 13.931, 13.008], [1.342, 14.223, 6.304], [13.848, 10.687, 11.566]], "Te": [[12.3, 2.306, 0.655], [8.783, 10.395, 12.13], [0.659, 10.097, 7.202], [12.341, 1.033, 9.359], [0.978, 12.735, 4.316], [1.936, 10.575, 0.579], [4.124, 7.148, 7.622], [7.616, 4.387, 11.694], [8.992, 12.515, 3.416], [3.254, 11.283, 8.536], [0.004, 7.679, 12.068], [3.993, 6.327, 2.939], [12.241, 6.422, 9.978], [13.557, 3.659, 11.138]]}}, "notes_on_the_results": {"why_null": "Values of youngs_modulus_gpa, bulk_modulus_gpa and shear_modulus_gpa that aren't known to be sound are left out."}, "run_times": ["melt and quench on a learned NEP in LAMMPS, and an anneal on PET-MAD-S 1.6, 6 runs (97 to 103 atoms): 1,052 to 1,222 s each on 4 vCPUs (AMD EPYC).", "r²SCAN+rVV10 relaxation in our DFT code, 6 runs (97 to 103 atoms): 114 to 410 s each on 8 vCPUs (AMD EPYC).", "r²SCAN optical spectrum and HSE06 levels in our DFT code, 6 runs (97 to 103 atoms): 122 to 239 s each on 16 vCPUs (AMD EPYC, Intel Xeon)."]}